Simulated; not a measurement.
{"material": "amorphous Hf₁O₁.₇₁N₀.₁₉ on Si", "family": "amorphous insulators on silicon, germanium and other cubic channels", "design": {"channel": "Si", "host": "Hf", "guest": null, "share": 0.5, "nitrogen": 0.1}, "what": "one periodic stack of amorphous Hf₁O₁.₇₁N₀.₁₉ and Si(001), with two interfaces", "formula": "Hf38N8O80Si88", "method": "A stack is periodic, with two abrupt interfaces on Si(001), and has no native oxide, interlayer, hydrogen or fixed charge. The insulator has just enough extra anions to take the electrons of the faces' cut bonds. The insulator was melted and quenched between the faces by the learned potential PET-MAD, with every mass set to 25 u, under restraints that keep the channel whole, its back bonds free of anions, the anions apart and the film unpolarised. Then r²SCAN relaxed it for up to about eight steps at one k-point, with the channel's inner planes held, and lined up the two sides by the potentials at their atoms. The insulator's edges are medians over 6 cells of the glass alone, which PET-MAD quenched and r²SCAN relaxed. They are from PBE0 with 1/ε∞ of exact exchange, in one snapshot of PET-MAD's zero-point and 300 K vibrations. The channel's edges are HSE06's at r²SCAN's lattice, with the valence edge raised as spin–orbit coupling raises r²SCAN's. The code is our DFT code, but for the channel's lattice and spin–orbit shift and the glass's ε∞, which are VASP's.", "check_against_measurements": {"summary": "This method failed its check, against internal photoemission from one group on 12 channels and photoemission from seven groups on silicon. Between channels, a change in the insulator's conduction edge over the channel's valence edge was 0.68 eV off (root mean square), where 0.5 was allowed and predicting no change gives 0.70. A change of insulator was 0.69 eV off for electrons, against 0.64, and 0.87 for holes, against 0.92. Without silica, both were about twice as far off as predicting no change. Against internal photoemission, the conduction edges of insulators other than silica lay 0.5 eV too low on silicon, on average, and 0.5 eV too high on germanium. Barriers for holes were 0.7 eV too high on average, and Al₂O₃'s and HfO₂'s on silicon 0.9 to 2.3 eV too high. Nine of the alloy channels weren't compared, SiGe among them. The channel's gap, which the barrier for electrons subtracts, is unchecked, as are the density, the permittivity and the bonds.", "properties": {}}, "caveats": ["The potential feels no long-range field, and it sets where the ions near the interface end up, and so the interface's dipole. Melting eight pairs again in r²SCAN moved their mean barriers by up to 0.7 eV, and the standard errors leave that out.", "A stack has a gap if r²SCAN gives it over 0.3 eV at its one k-point. The others are averaged in, and the mean is unsound if they are the majority.", "By our own rule, a cell is partly crystallised if its cations' strongest Bragg peak is over half a perfect crystal's. Glassy ones have 0.15 to 0.4 of it, and some lie between.", "The hybrid's gaps of these glasses can miss those of real films by about 2 eV either way. Silica's is 9.9 eV against a measured 8.9 (Afanas'ev and Stesmans, 2000)."], "against_photoemission": "This very pair wasn't compared. In the check's HfO₂ on Si, the insulator's conduction edge over the channel's valence edge is 0.65 eV below the median of 3 series of measurements (whose values span 0.1 eV), and the barrier for holes is 1.12 eV above the median of 6 series of measurements (whose values span 0.6 eV). Nitrogen moves the valence edge, and this design may miss by another amount.", "this_stack": {"electron_barrier_ev": 1.556, "hole_barrier_ev": 2.624, "r2scan_gap_at_one_k_point_ev": 1.153}, "mean_of_all_stacks": {"electron_barrier_ev": 1.387, "hole_barrier_ev": 2.792, "percent_with_a_gap": 100.0}, "partly_crystallised": false, "strongest_bragg_peak_of_the_cations": 0.315, "mean_atom_of_the_channel_faces": {"bonds_to_insulator_anions": 2.0, "bonds_to_insulator_cations": 0.0, "bonds_along_the_face": 0.0, "share_with_under_four_bonds": 0.0}, "largest_force_left_ev_angstrom": 0.091, "quench_ps": 13.8, "structure_from_learned_potential": {"lattice_angstrom": [[10.88, 0.0, 0.0], [0.0, 10.88, 0.0], [0.0, 0.0, 29.37]], "sites_fractional": [["Si", 0.0132, 0.021, 0.4575], ["Si", 0.2273, 0.2156, 0.4631], ["Si", 0.0128, 0.526, 0.4617], ["Si", 0.229, 0.7278, 0.4697], ["Si", 0.533, 0.0116, 0.4682], ["Si", 0.7433, 0.218, 0.4681], ["Si", 0.5185, 0.514, 0.4688], ["Si", 0.7369, 0.7135, 0.4646], ["Si", 0.126, 0.3735, 0.4206], ["Si", 0.3804, 0.1144, 0.4203], ["Si", 0.1284, 0.8702, 0.4191], ["Si", 0.3741, 0.6222, 0.4219], ["Si", 0.6278, 0.3682, 0.4237], ["Si", 0.8742, 0.1277, 0.4131], ["Si", 0.6328, 0.8694, 0.4204], ["Si", 0.8766, 0.6243, 0.4131], ["Si", 0.0014, 0.2558, 0.3704], ["Si", 0.2526, 0.996, 0.3718], ["Si", 0.0014, 0.7538, 0.37], ["Si", 0.251, 0.4989, 0.3729], ["Si", 0.5001, 0.249, 0.3737], ["Si", 0.7494, 0.9961, 0.3706], ["Si", 0.4985, 0.7495, 0.3735], ["Si", 0.7465, 0.4931, 0.3718], ["Si", 0.125, 0.125, 0.3241], ["Si", 0.375, 0.375, 0.3241], ["Si", 0.125, 0.625, 0.3241], ["Si", 0.375, 0.875, 0.3241], ["Si", 0.625, 0.125, 0.3241], ["Si", 0.875, 0.375, 0.3241], ["Si", 0.625, 0.625, 0.3241], ["Si", 0.875, 0.875, 0.3241], ["Si", 0.0, 0.0, 0.2778], ["Si", 0.25, 0.25, 0.2778], ["Si", 0.0, 0.5, 0.2778], ["Si", 0.25, 0.75, 0.2778], ["Si", 0.5, 0.0, 0.2778], ["Si", 0.75, 0.25, 0.2778], ["Si", 0.5, 0.5, 0.2778], ["Si", 0.75, 0.75, 0.2778], ["Si", 0.125, 0.375, 0.2315], ["Si", 0.375, 0.125, 0.2315], ["Si", 0.125, 0.875, 0.2315], ["Si", 0.375, 0.625, 0.2315], ["Si", 0.625, 0.375, 0.2315], ["Si", 0.875, 0.125, 0.2315], ["Si", 0.625, 0.875, 0.2315], ["Si", 0.875, 0.625, 0.2315], ["Si", 0.0, 0.25, 0.1852], ["Si", 0.25, 0.0, 0.1852], ["Si", 0.0, 0.75, 0.1852], ["Si", 0.25, 0.5, 0.1852], ["Si", 0.5, 0.25, 0.1852], ["Si", 0.75, 0.0, 0.1852], ["Si", 0.5, 0.75, 0.1852], ["Si", 0.75, 0.5, 0.1852], ["Si", 0.125, 0.125, 0.1389], ["Si", 0.375, 0.375, 0.1389], ["Si", 0.125, 0.625, 0.1389], ["Si", 0.375, 0.875, 0.1389], ["Si", 0.625, 0.125, 0.1389], ["Si", 0.875, 0.375, 0.1389], ["Si", 0.625, 0.625, 0.1389], ["Si", 0.875, 0.875, 0.1389], ["Si", 0.0019, 0.9987, 0.0945], ["Si", 0.2484, 0.2481, 0.0905], ["Si", 0.0032, 0.502, 0.0906], ["Si", 0.2475, 0.7478, 0.0919], ["Si", 0.4987, 0.0011, 0.089], ["Si", 0.7421, 0.2538, 0.0947], ["Si", 0.4996, 0.5015, 0.0926], ["Si", 0.7451, 0.7516, 0.0916], ["Si", 0.1225, 0.3693, 0.0425], ["Si", 0.3662, 0.1222, 0.0405], ["Si", 0.1188, 0.8732, 0.0462], ["Si", 0.3736, 0.6218, 0.0459], ["Si", 0.6202, 0.3745, 0.0458], ["Si", 0.8644, 0.1195, 0.0543], ["Si", 0.618, 0.8671, 0.0415], ["Si", 0.8727, 0.63, 0.0456], ["Si", 0.9645, 0.2499, 0.0057], ["Si", 0.2552, 0.9683, 0.9953], ["Si", 0.9674, 0.7828, 0.9991], ["Si", 0.2691, 0.4826, 0.9982], ["Si", 0.4763, 0.2723, 0.9979], ["Si", 0.7595, 0.9932, 0.0032], ["Si", 0.4696, 0.7595, 0.9944], ["Si", 0.7719, 0.4774, 0.0038], ["O", 0.1371, 0.4549, 0.7621], ["O", 0.7986, 0.0416, 0.783], ["Hf", 0.5182, 0.7307, 0.8781], ["O", 0.5009, 0.9429, 0.5158], ["Hf", 0.9823, 0.4125, 0.7994], ["N", 0.3928, 0.4699, 0.7621], ["O", 0.7233, 0.1918, 0.6106], ["Hf", 0.8807, 0.2466, 0.5782], ["O", 0.9109, 0.0496, 0.5941], ["O", 0.5605, 0.4517, 0.6305], ["O", 0.2307, 0.6334, 0.6917], ["O", 0.2888, 0.2537, 0.5111], ["O", 0.5754, 0.0476, 0.7643], ["Hf", 0.2685, 0.9655, 0.8787], ["O", 0.908, 0.4948, 0.7388], ["Hf", 0.7742, 0.5095, 0.8929], ["O", 0.5494, 0.8337, 0.8118], ["O", 0.2797, 0.4023, 0.5999], ["O", 0.4939, 0.6698, 0.6843], ["Hf", 0.0822, 0.8317, 0.8137], ["O", 0.9297, 0.972, 0.4998], ["Hf", 0.3638, 0.2852, 0.9009], ["O", 0.7243, 0.5354, 0.9567], ["O", 0.9828, 0.7798, 0.5723], ["O", 0.8722, 0.3667, 0.9926], ["O", 0.4481, 0.8658, 0.6243], ["O", 0.4412, 0.3293, 0.6922], ["Hf", 0.0759, 0.6052, 0.7222], ["O", 0.8006, 0.7366, 0.5164], ["O", 0.9201, 0.4958, 0.5038], ["O", 0.4659, 0.4726, 0.5185], ["O", 0.6994, 0.7736, 0.8806], ["O", 0.7161, 0.6057, 0.6971], ["O", 0.3188, 0.6526, 0.6047], ["Hf", 0.7548, 0.022, 0.6465], ["O", 0.0735, 0.0117, 0.8648], ["O", 0.0143, 0.745, 0.949], ["O", 0.187, 0.9896, 0.9457], ["O", 0.4051, 0.6285, 0.8382], ["O", 0.6093, 0.0497, 0.8576], ["Hf", 0.2676, 0.218, 0.5753], ["O", 0.6247, 0.5393, 0.7723], ["Hf", 0.9713, 0.0139, 0.9229], ["Hf", 0.1049, 0.6241, 0.9088], ["O", 0.0718, 0.5565, 0.576], ["O", 0.1891, 0.3177, 0.9193], ["O", 0.5172, 0.2279, 0.9468], ["Hf", 0.8843, 0.9135, 0.7339], ["N", 0.5503, 0.6769, 0.5771], ["Hf", 0.5394, 0.4924, 0.7109], ["N", 0.276, 0.7729, 0.5229], ["Hf", 0.0151, 0.3249, 0.9104], ["O", 0.5914, 0.2842, 0.7829], ["Hf", 0.2933, 0.3234, 0.7353], ["Hf", 0.0754, 0.9818, 0.6306], ["O", 0.4359, 0.1995, 0.6009], ["Hf", 0.2641, 0.5505, 0.8093], ["O", 0.7354, 0.8113, 0.7655], ["Hf", 0.7292, 0.9024, 0.8353], ["O", 0.8957, 0.2575, 0.7684], ["O", 0.881, 0.909, 0.9808], ["Hf", 0.7074, 0.1883, 0.7409], ["O", 0.3643, 0.8668, 0.9887], ["Hf", 0.5202, 0.4407, 0.8203], ["O", 0.3469, 0.3995, 0.8476], ["Hf", 0.8257, 0.4779, 0.6624], ["O", 0.1904, 0.0565, 0.5864], ["Hf", 0.3352, 0.7692, 0.6682], ["Hf", 0.8923, 0.5933, 0.5605], ["Hf", 0.5603, 0.2612, 0.6422], ["O", 0.9478, 0.7346, 0.7396], ["Hf", 0.6388, 0.7352, 0.6367], ["N", 0.0358, 0.9809, 0.7685], ["O", 0.22, 0.5606, 0.9543], ["O", 0.7878, 0.329, 0.896], ["O", 0.0704, 0.2781, 0.582], ["O", 0.3588, 0.1619, 0.7633], ["O", 0.138, 0.2105, 0.7622], ["O", 0.6276, 0.6167, 0.4772], ["O", 0.1103, 0.5134, 0.8492], ["O", 0.8519, 0.5319, 0.8236], ["O", 0.7896, 0.6372, 0.6173], ["Hf", 0.441, 0.8178, 0.5597], ["O", 0.9598, 0.505, 0.9167], ["O", 0.8179, 0.2431, 0.5156], ["O", 0.3736, 0.3793, 0.9796], ["N", 0.1317, 0.0684, 0.6859], ["O", 0.911, 0.9079, 0.6654], ["O", 0.0051, 0.2733, 0.8459], ["O", 0.6207, 0.1236, 0.6836], ["O", 0.6623, 0.8825, 0.6858], ["O", 0.8469, 0.429, 0.5917], ["O", 0.6071, 0.5384, 0.8688], ["O", 0.2489, 0.9346, 0.8088], ["Hf", 0.8554, 0.8938, 0.5522], ["O", 0.694, 0.3579, 0.6977], ["Hf", 0.4445, 0.5215, 0.5833], ["O", 0.1671, 0.3327, 0.6834], ["Hf", 0.7872, 0.6267, 0.7637], ["N", 0.9845, 0.1777, 0.9541], ["O", 0.1752, 0.8257, 0.6314], ["O", 0.5455, 0.2829, 0.8646], ["O", 0.116, 0.1188, 0.4766], ["O", 0.1144, 0.6283, 0.482], ["Hf", 0.02, 0.2089, 0.7075], ["Hf", 0.9514, 0.104, 0.8179], ["Hf", 0.548, 0.8793, 0.746], ["O", 0.9399, 0.3153, 0.6572], ["O", 0.9051, 0.8321, 0.8298], ["O", 0.1602, 0.6895, 0.7804], ["O", 0.7108, 0.0738, 0.9609], ["O", 0.7121, 0.8906, 0.5973], ["N", 0.8407, 0.0637, 0.8767], ["N", 0.3478, 0.1295, 0.867], ["Hf", 0.6841, 0.1694, 0.9028], ["O", 0.8532, 0.1049, 0.7011], ["O", 0.0017, 0.5487, 0.6613], ["Hf", 0.1051, 0.4164, 0.6255], ["O", 0.6368, 0.1161, 0.4813], ["Hf", 0.4875, 0.1446, 0.8178], ["Hf", 0.1649, 0.7154, 0.5746], ["Hf", 0.222, 0.0329, 0.7496], ["O", 0.159, 0.7717, 0.8732], ["O", 0.5076, 0.6981, 0.9471], ["O", 0.3648, 0.8909, 0.7219], ["O", 0.411, 0.8696, 0.8918]]}, "structure_after_r2scan": {"lattice_angstrom": [[10.88, 0.0, 0.0], [0.0, 10.88, 0.0], [0.0, 0.0, 29.37]], "sites_fractional": [["Si", 0.0153, 0.024, 0.4558], ["Si", 0.2291, 0.218, 0.4614], ["Si", 0.0148, 0.5284, 0.4604], ["Si", 0.2309, 0.7306, 0.4679], ["Si", 0.5352, 0.0136, 0.4665], ["Si", 0.7439, 0.2203, 0.4665], ["Si", 0.5207, 0.5174, 0.4672], ["Si", 0.7386, 0.7169, 0.4632], ["Si", 0.1268, 0.3751, 0.4201], ["Si", 0.3817, 0.1158, 0.4196], ["Si", 0.1291, 0.872, 0.4185], ["Si", 0.3755, 0.6237, 0.421], ["Si", 0.6285, 0.3698, 0.4233], ["Si", 0.8749, 0.1296, 0.4123], ["Si", 0.6343, 0.8716, 0.4195], ["Si", 0.8777, 0.6256, 0.4123], ["Si", 0.0025, 0.2568, 0.3698], ["Si", 0.2533, 0.9974, 0.3712], ["Si", 0.0025, 0.7548, 0.3694], ["Si", 0.2517, 0.5, 0.3722], ["Si", 0.5013, 0.2498, 0.373], ["Si", 0.7506, 0.9975, 0.3698], ["Si", 0.4999, 0.7504, 0.3727], ["Si", 0.7471, 0.4942, 0.3713], ["Si", 0.125, 0.125, 0.3241], ["Si", 0.375, 0.375, 0.3241], ["Si", 0.125, 0.625, 0.3241], ["Si", 0.375, 0.875, 0.3241], ["Si", 0.625, 0.125, 0.3241], ["Si", 0.875, 0.375, 0.3241], ["Si", 0.625, 0.625, 0.3241], ["Si", 0.875, 0.875, 0.3241], ["Si", 0.0, 0.0, 0.2778], ["Si", 0.25, 0.25, 0.2778], ["Si", 0.0, 0.5, 0.2778], ["Si", 0.25, 0.75, 0.2778], ["Si", 0.5, 0.0, 0.2778], ["Si", 0.75, 0.25, 0.2778], ["Si", 0.5, 0.5, 0.2778], ["Si", 0.75, 0.75, 0.2778], ["Si", 0.125, 0.375, 0.2315], ["Si", 0.375, 0.125, 0.2315], ["Si", 0.125, 0.875, 0.2315], ["Si", 0.375, 0.625, 0.2315], ["Si", 0.625, 0.375, 0.2315], ["Si", 0.875, 0.125, 0.2315], ["Si", 0.625, 0.875, 0.2315], ["Si", 0.875, 0.625, 0.2315], ["Si", 0.0, 0.25, 0.1852], ["Si", 0.25, 0.0, 0.1852], ["Si", 0.0, 0.75, 0.1852], ["Si", 0.25, 0.5, 0.1852], ["Si", 0.5, 0.25, 0.1852], ["Si", 0.75, 0.0, 0.1852], ["Si", 0.5, 0.75, 0.1852], ["Si", 0.75, 0.5, 0.1852], ["Si", 0.125, 0.125, 0.1389], ["Si", 0.375, 0.375, 0.1389], ["Si", 0.125, 0.625, 0.1389], ["Si", 0.375, 0.875, 0.1389], ["Si", 0.625, 0.125, 0.1389], ["Si", 0.875, 0.375, 0.1389], ["Si", 0.625, 0.625, 0.1389], ["Si", 0.875, 0.875, 0.1389], ["Si", 0.0015, 0.9992, 0.0944], ["Si", 0.249, 0.2486, 0.0904], ["Si", 0.0034, 0.5024, 0.0905], ["Si", 0.2477, 0.7481, 0.0916], ["Si", 0.4988, 0.0013, 0.089], ["Si", 0.7423, 0.2539, 0.0945], ["Si", 0.5, 0.5017, 0.0923], ["Si", 0.7457, 0.7519, 0.0912], ["Si", 0.1227, 0.3702, 0.0422], ["Si", 0.3683, 0.1239, 0.0401], ["Si", 0.1199, 0.8755, 0.0457], ["Si", 0.3745, 0.6228, 0.0452], ["Si", 0.6221, 0.3759, 0.045], ["Si", 0.8653, 0.121, 0.0538], ["Si", 0.6183, 0.8687, 0.041], ["Si", 0.8748, 0.6314, 0.0448], ["Si", 0.9658, 0.2507, 0.005], ["Si", 0.2577, 0.9709, 0.9952], ["Si", 0.9692, 0.7862, 0.9982], ["Si", 0.2688, 0.4838, 0.998], ["Si", 0.4775, 0.2747, 0.9974], ["Si", 0.7596, 0.9962, 0.003], ["Si", 0.4699, 0.7613, 0.994], ["Si", 0.7747, 0.4786, 0.0031], ["O", 0.1424, 0.4635, 0.7614], ["O", 0.8033, 0.0493, 0.7823], ["Hf", 0.5218, 0.7405, 0.8775], ["O", 0.5015, 0.9442, 0.514], ["Hf", 0.9864, 0.4222, 0.7994], ["N", 0.3953, 0.4791, 0.7611], ["O", 0.7262, 0.201, 0.6092], ["Hf", 0.8831, 0.2537, 0.5765], ["O", 0.9142, 0.0577, 0.5925], ["O", 0.5672, 0.4583, 0.6285], ["O", 0.2308, 0.6421, 0.6886], ["O", 0.2902, 0.2589, 0.5093], ["O", 0.579, 0.0564, 0.7632], ["Hf", 0.2719, 0.9757, 0.8782], ["O", 0.9134, 0.5033, 0.7391], ["Hf", 0.7772, 0.515, 0.8928], ["O", 0.553, 0.8449, 0.8113], ["O", 0.2811, 0.4124, 0.5985], ["O", 0.497, 0.6754, 0.6832], ["Hf", 0.086, 0.8402, 0.8134], ["O", 0.9298, 0.9775, 0.4981], ["Hf", 0.3645, 0.2953, 0.9002], ["O", 0.7254, 0.5381, 0.9562], ["O", 0.9876, 0.7895, 0.5703], ["O", 0.8757, 0.3688, 0.9895], ["O", 0.459, 0.8686, 0.624], ["O", 0.4439, 0.3398, 0.6907], ["Hf", 0.0791, 0.6126, 0.7212], ["O", 0.8025, 0.7438, 0.5148], ["O", 0.9234, 0.5007, 0.5033], ["O", 0.4682, 0.4774, 0.5173], ["O", 0.7012, 0.7873, 0.8812], ["O", 0.7208, 0.6135, 0.6962], ["O", 0.326, 0.6629, 0.6026], ["Hf", 0.7581, 0.0311, 0.6455], ["O", 0.0752, 0.0133, 0.8643], ["O", 0.0174, 0.7544, 0.9472], ["O", 0.192, 0.9957, 0.9452], ["O", 0.4126, 0.6377, 0.8358], ["O", 0.6138, 0.0613, 0.8559], ["Hf", 0.2695, 0.2285, 0.5737], ["O", 0.6282, 0.5478, 0.7716], ["Hf", 0.9723, 0.0146, 0.9227], ["Hf", 0.1084, 0.63, 0.9083], ["O", 0.0749, 0.5655, 0.5753], ["O", 0.188, 0.3252, 0.9171], ["O", 0.5201, 0.2322, 0.946], ["Hf", 0.8875, 0.9213, 0.7328], ["N", 0.5559, 0.6818, 0.5752], ["Hf", 0.5437, 0.5001, 0.7108], ["N", 0.2785, 0.7754, 0.5212], ["Hf", 0.0132, 0.3295, 0.9107], ["O", 0.596, 0.2945, 0.7821], ["Hf", 0.2969, 0.3328, 0.7339], ["Hf", 0.0793, 0.9894, 0.6294], ["O", 0.4394, 0.2111, 0.5989], ["Hf", 0.2675, 0.5626, 0.8085], ["O", 0.7384, 0.8184, 0.7651], ["Hf", 0.7335, 0.9119, 0.835], ["O", 0.901, 0.2646, 0.7675], ["O", 0.8803, 0.911, 0.9807], ["Hf", 0.7107, 0.1975, 0.7401], ["O", 0.3649, 0.8685, 0.9868], ["Hf", 0.523, 0.4524, 0.8203], ["O", 0.3491, 0.4123, 0.8476], ["Hf", 0.8273, 0.4849, 0.6604], ["O", 0.1931, 0.0676, 0.5855], ["Hf", 0.3404, 0.7776, 0.6674], ["Hf", 0.8956, 0.601, 0.559], ["Hf", 0.5633, 0.2692, 0.6409], ["O", 0.9504, 0.7425, 0.7375], ["Hf", 0.6417, 0.7441, 0.6353], ["N", 0.0395, 0.9885, 0.7678], ["O", 0.2213, 0.5635, 0.954], ["O", 0.7893, 0.3342, 0.8951], ["O", 0.0727, 0.2864, 0.5806], ["O", 0.3639, 0.1717, 0.7622], ["O", 0.1432, 0.2179, 0.7607], ["O", 0.6298, 0.6198, 0.4759], ["O", 0.1115, 0.5236, 0.8473], ["O", 0.8535, 0.5382, 0.8233], ["O", 0.7918, 0.6445, 0.6155], ["Hf", 0.4427, 0.8207, 0.5589], ["O", 0.9622, 0.5126, 0.9153], ["O", 0.8188, 0.2485, 0.514], ["O", 0.3729, 0.3804, 0.9784], ["N", 0.1331, 0.0762, 0.6851], ["O", 0.9152, 0.917, 0.6641], ["O", 0.0065, 0.2812, 0.8456], ["O", 0.6236, 0.133, 0.6825], ["O", 0.6686, 0.8927, 0.6859], ["O", 0.8506, 0.4365, 0.59], ["O", 0.6125, 0.5497, 0.8678], ["O", 0.2528, 0.9456, 0.8082], ["Hf", 0.8583, 0.9011, 0.5509], ["O", 0.6973, 0.3659, 0.6969], ["Hf", 0.4496, 0.5271, 0.5819], ["O", 0.1686, 0.3434, 0.6825], ["Hf", 0.7911, 0.6345, 0.7627], ["N", 0.9876, 0.1786, 0.9532], ["O", 0.1831, 0.8365, 0.6297], ["O", 0.5458, 0.2935, 0.8637], ["O", 0.1176, 0.1221, 0.4751], ["O", 0.1165, 0.6311, 0.4799], ["Hf", 0.0226, 0.2177, 0.7068], ["Hf", 0.9549, 0.1114, 0.8175], ["Hf", 0.5524, 0.888, 0.7453], ["O", 0.9418, 0.3215, 0.6555], ["O", 0.9087, 0.8375, 0.8285], ["O", 0.1643, 0.7005, 0.778], ["O", 0.715, 0.0767, 0.9598], ["O", 0.7161, 0.898, 0.5968], ["N", 0.8443, 0.0691, 0.8759], ["N", 0.3504, 0.1401, 0.8658], ["Hf", 0.6847, 0.1764, 0.9028], ["O", 0.8556, 0.1128, 0.7001], ["O", 0.0018, 0.5553, 0.6604], ["Hf", 0.1066, 0.4246, 0.6242], ["O", 0.6381, 0.1183, 0.4803], ["Hf", 0.4906, 0.155, 0.8168], ["Hf", 0.1688, 0.7229, 0.5739], ["Hf", 0.2261, 0.0422, 0.7488], ["O", 0.1667, 0.7737, 0.8716], ["O", 0.507, 0.7028, 0.9458], ["O", 0.3688, 0.899, 0.7207], ["O", 0.4149, 0.8802, 0.8902]]}, "definitions": "The barrier for holes is the channel's valence edge less the insulator's, and that for electrons is the insulator's conduction edge less the channel's. By our own rule, the glass's valence edge passes over one filled level for every 20 anions, which in oxides usually puts it 0.2 to 0.7 eV under the highest, and with nitrogen can put it further. Its conduction edge passes over up to as many empty levels that are spread over fewer than ten atoms.", "run_times": ["r²SCAN and HSE06 on the channel's crystal in our DFT code (8 atoms): 26 s on 16 vCPUs (Intel Xeon).", "melt, quench and vibrations of the glass with PET-MAD, 6 runs (99 atoms): 1,754 to 2,446 s each on 4 vCPUs (AMD EPYC).", "r²SCAN relaxation of the glass in our DFT code, 6 runs (99 atoms): 129 to 827 s each on 16 vCPUs (AMD EPYC, Intel Xeon).", "levels of the glass in our DFT code, once with HSE06 and twice with dielectric-dependent PBE0, 6 runs (99 atoms): 423 to 873 s each on 16 vCPUs (AMD EPYC, Intel Xeon).", "melt and quench of the insulator on the channel with PET-MAD, 10 runs (214 atoms): 579 to 1,509 s each on 16 vCPUs (AMD EPYC, Intel Xeon).", "r²SCAN relaxation of the stack in our DFT code, 10 runs (214 atoms): 140 to 484 s each on 16 vCPUs (AMD EPYC, Intel Xeon)."]}